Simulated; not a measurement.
{"formula": "ThTc4Ge2", "space_group": "Cmmm", "property": "plasma frequency and Fermi velocity", "method": {"name": "r²SCAN", "program": "The DFT code and BoltzTraP2 26.3.1", "known_error": "In our tests on 28 metals, its plasma frequencies missed the measured ones by 13% in the median and were mostly too high, most of all in the magnets Fe and FeSn, at 1.7 and 2.6 times the measured."}, "notes": ["BoltzTraP2 interpolated the bands from 735 irreducible k-points. The sums over the Fermi surface are at 300 K, without spin–orbit coupling. The plasma frequency is Drude's, unscreened. All electrons are taken to have one mean free path λ, which isn't calculated. Correlations that make electrons heavier are left out."], "structure": {"cell": {"a": 4.182, "b": 14.1, "c": 4.131}, "sites": [["Th", "2a", 0, 0, 0], ["Tc", "4i", 0, 0.3013, 0], ["Tc", "4j", 0, 0.1942, 0.5], ["Ge", "4j", 0, 0.41, 0.5]], "relaxed_in": "r²SCAN", "starting_structure": "a calculated one from the Open Quantum Materials Database"}, "values": {"plasma_frequency_eV": 3.08, "rms_fermi_velocity_1e5_m_per_s": 3.52, "resistivity_times_mean_free_path_1e-16_ohm_m2": 19.4, "lowest_plasma_frequency_eV": 1.92, "highest_plasma_frequency_eV": 3.56, "resistivity_times_mean_free_path_along_best_axis_1e-16_ohm_m2": 15.1, "resistivity_times_mean_free_path_along_worst_axis_1e-16_ohm_m2": 44.2}, "ground_state": {"method": "r²SCAN", "program": "dft", "energy_above_hull_meV_per_atom": 0, "magnetic_order": "none"}, "notes_on_the_results": {"notes": ["The plasma frequency is 3.56 eV along c, 3.49 along a and 1.92 along b, with a root mean square of 3.08. On their own k-mesh, these sums have 0.51 states per eV and atom at the Fermi level.", "The resistivity times λ is 15.1 × 10⁻¹⁶ Ω m² along c, 15.3 along a and 44.2 along b, with a harmonic mean of 19.4."]}, "run_times": {"this_property": ["r²SCAN single point with band energies (7 atoms, 400 k-points, bands at 116 k-points): 28 s on 4 vCPUs (Intel Xeon).", "r²SCAN single point with band energies, 4 runs (7 atoms, 400 k-points): from 11 s (bands at 735 k-points) to 17 s (bands at 320 k-points) on 16 vCPUs (Intel Xeon), summing to 60 s.", "BoltzTraP2, band interpolation and Boltzmann transport, 3 runs (7 atoms, 7 bands): from 3 s (116 irreducible k-points) to 5 s (735 irreducible k-points) on 4 vCPUs (Intel Xeon), summing to 13 s.", "Together these used 19 vCPU-minutes."]}}